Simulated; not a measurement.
{"property": "hyperfine couplings of a paramagnetic defect, as ESR and ENDOR would see them", "host": "rutile GeO₂", "formula": "GeO2", "defect": "Al on a site of Ge next to Al on a site of Ge", "symbol": "Al_Ge–Al_Ge", "charge": -1, "spin_S": "1/2", "method": "Every coupling is calculated by DFT, and not measured, in the plane-wave PAW program VASP 6.6.1 (a patched build), with the tensors as in Szász, Hornos, Marsman and Gali (Phys. Rev. B 88, 075202). Each is under its method's name: the screened hybrid HSE06; DD-PBE0, an unscreened hybrid with a share of 1/ε∞ = 0.249 of exact exchange (with ε∞ from r²SCAN in our DFT code); the meta-GGA r²SCAN; or the GGA PBEsol. With less exact exchange a trapped carrier tends to spread further. The cell has 144 sites, on r²SCAN's lattice from our DFT code, with the Γ point alone, a cutoff of 400 eV and the PAW files Al_GW, Ge_d_GW and O. The starting structure and the spin came from an earlier search over sites, shapes and spins, in r²SCAN and HSE06 in our DFT code. HSE06 relaxed it at that spin, aiming at forces under 0.05 eV/Å. Each method was then made self-consistent at that one structure and spin, from HSE06's orbitals. The contact term includes VASP's perturbative term for the core's polarisation at O, which VASP finds with a GGA's potential in every method. It leaves out the frozen core's polarisation at Al and Ge. The calculation is scalar-relativistic, with no spin–orbit coupling, and so has no g shift and no orbital term. It has no vibrations either. Nuclear spins, moments and abundances are from EasySpin's table, after Stone (IAEA INDC(NDS)-0658 and 0650).", "lab_check": "For nuclei other than transition-metal guests' own, the method passed its check against 73 measured couplings of 45 centres: HSE06's median error in a coupling's size was 7%, with 65 within 30%. DD-PBE0's was 7%, r²SCAN's 10% and PBEsol's 19%. HSE06's median error in 16 measured quadrupole couplings' sizes was 8%, and 58 of 71 centres had the point group of their source's model. Signs weren't checked, and many of the measured values were read from abstracts or from others' tables. Another 8 measured centres have no finished calculation.", "known_error": "In tests in HSE06 on a few centres, the largest coupling of the atom with the most spin changed by up to 7% in a cell twice as large (5 centres, in SiC, AlN, Si₃N₄ and HfO₂), by up to 3% with a higher cutoff and finer grids (9 centres), and by under 1% when relaxed further (10). In the first two of those tests, weaker couplings changed by up to 11% and 6%. All of those were at the Γ point. For five more centres in smaller cells of InGaZnO₄, In₂O₃ and ZnO, three of them at a mean-value point, the higher cutoff and finer grids changed none by over 4%. In narrower gaps the spin reaches further, and the errors are larger: for Se⁺ in Si, in PBEsol, 512 sites on a mesh changed the nearest Si's coupling by about 20%, and a weaker one by over a factor of two. Each PAW file was tested on a few small radicals or free ions, against all-electron X2C in PySCF in the same functional, with the coupling's operator by our own code. Each isotope below has VASP's error in a for the worst test with s-like spin, and for the worst with pure p or d spin, whose a comes from polarisation alone, where there was such a test. Those errors are percentages of the all-electron HSE06 value, and a positive one lies on the side away from zero. With p or d spin, much of r²SCAN's and PBEsol's difference from HSE06 in a is this error in the core's treatment, so b and the atoms' spins compare the functionals more fairly. The field gradients weren't tested in that way. Quadrupole couplings of B, Zn, Ga, Ge and In may be somewhat off. Searching 61 defects again, with three times the random moves, found a lower state at 7 of their 183 stable charges (4%).", "definitions": "Couplings are for H = S·A·I, with the state's whole spin S, and include the sign of the isotope's magnetic moment. The isotropic part a is the contact term. The axial part b is half of the dipolar principal value of largest size, so an axial tensor has a + 2b along its axis and a − b across it. At g = 2, 28.0 MHz splits a line by 1 mT. Vzz is the electric field gradient's principal value of largest size, and η is |Vxx − Vyy|/|Vzz|. In the methods other than HSE06, b and Vzz are from the principal values whose axes lie nearest to HSE06's. An atom's spin is the net spin, in electrons, of all the space that is nearer to it than to any other atom, so a vacancy's is shared among its neighbours. The parts by angular momentum are those within its PAW sphere, which misses much of a diffuse orbital and can take in some of a neighbour's. Places are in Å from the defect's middle. They and the axes are in the Cartesian frame of the primitive cell below. A small v is a vacancy.", "notes": ["The quadrupole coupling of Al may be somewhat too small, through its PAW file."], "structure_in_HSE06": {"in_words": "One Al lies on a 6-fold site of Ge, with 6 O at 1.84 to 1.97 Å. One Al lies on a 6-fold site of Ge, with 6 O at 1.84 to 2.01 Å. Those two atoms are 3.62 Å apart.", "atoms_as_element_x_y_z_spin": ["Al -1.17 1.17 -0.74 -0.01", "Al 1.17 -1.17 0.74 -0.01", "O -2.00 2.00 -2.16 0.00", "O 2.47 -2.47 0.74 0.00", "O 1.94 -0.22 -0.68 0.02", "O 0.22 -1.94 -0.68 0.02", "O 1.93 -0.22 2.17 0.02", "O 0.22 -1.93 2.17 0.02", "O -0.28 0.28 -2.13 0.00", "O -1.98 1.98 0.75 0.01", "O -2.46 -0.24 -0.68 0.03", "O 0.24 2.46 -0.68 0.03", "O -0.25 0.25 0.74 0.82"]}, "spin_on_all_atoms_by_element": {"HSE06": {"Al": -0.01, "Ge": -0.01, "O": 1.03}, "DD-PBE0": {"Al": -0.01, "Ge": -0.01, "O": 1.03}, "r²SCAN": {"Al": -0.01, "Ge": -0.03, "O": 1.04}, "PBEsol": {"Al": -0.01, "Ge": -0.03, "O": 1.03}}, "isotopes": {"²⁷Al": {"I": "5/2", "γ/2π_MHz/T": 11.103, "Q_barn": 0.1466, "natural_abundance_percent": 100.0, "tests_on_radicals": {"with s-like spin": {"all_electron_a_in_HSE06_MHz": 640, "VASP's_error_percent": {"HSE06": -1, "r²SCAN": -5, "PBEsol": 0}}, "with pure p spin": {"all_electron_a_in_HSE06_MHz": -118, "VASP's_error_percent": {"HSE06": 4, "r²SCAN": 11, "PBEsol": -4}}, "VASP's_error_in_b_in_HSE06_percent": 0}}, "¹⁷O": {"I": "5/2", "γ/2π_MHz/T": -5.774, "Q_barn": -0.0256, "natural_abundance_percent": 0.038, "tests_on_radicals": {"with s-like spin": {"all_electron_a_in_HSE06_MHz": -275, "VASP's_error_percent": {"HSE06": 3, "r²SCAN": 15, "PBEsol": 6}}, "with pure p spin": {"all_electron_a_in_HSE06_MHz": -58.8, "VASP's_error_percent": {"HSE06": 5, "r²SCAN": 69, "PBEsol": 19}}, "VASP's_error_in_b_in_HSE06_percent": 2}}, "⁷³Ge": {"I": "9/2", "γ/2π_MHz/T": -1.49, "Q_barn": -0.19, "natural_abundance_percent": 7.73, "tests_on_radicals": {"with s-like spin": {"all_electron_a_in_HSE06_MHz": -209, "VASP's_error_percent": {"HSE06": -3, "r²SCAN": -4, "PBEsol": 0}}, "with pure p spin": {"all_electron_a_in_HSE06_MHz": -60.2, "VASP's_error_percent": {"HSE06": -12, "r²SCAN": -18, "PBEsol": 1}}, "VASP's_error_in_b_in_HSE06_percent": -1}}}, "about_the_shells": "No symmetry was imposed on the runs. The approximate point group has those of the crystal's operations that keep the nearby atoms within 0.07 Å (0.2 Å in a flexible network, if its bonds match), and the main spins and their couplings within 15%, in HSE06 or on a mesh if one was run. Spins and tensors are averaged over it, since the supercell and its k-point often have less symmetry than the defect. Where they split like nuclei by more than that, the group found is too low. A shell is the nuclei of one element that lie about as far from the defect's middle and whose principal values match within about 5% of the largest, by symmetry or by chance. Its values are their mean, and its place, neighbours and axis are those of one of them. Only the defect's own atoms, those with the most spin and the most strongly coupled are given, and none that lies nearly as close to the defect's image in the next cell. The values are for one frozen structure, whose spin can be gathered on fewer atoms than ESR finds. A real centre that hops or tunnels between like distortions shows their average, and one on another of the host's sites may differ.", "approximate_point_group": "Cs", "shells": [{"nucleus": "²⁷Al", "count": 1, "role": "the defect's own", "place_Å": "-1.17 1.17 -0.74", "from_the_nearest_atom_with_the_most_spin_Å": 1.97, "neighbours": "6 O at 1.84 to 1.97 Å", "spin_on_each_atom": {"HSE06": -0.006, "DD-PBE0": -0.006, "r²SCAN": -0.006, "PBEsol": -0.004}, "spin_in_its_sphere_in_HSE06": {"s": -0.002, "p": -0.004, "d": -0.002}, "isotropic_a_MHz": {"HSE06": -15.0, "DD-PBE0": -14.9, "r²SCAN": -13.8, "PBEsol": -11.2}, "axial_b_MHz": {"HSE06": 0.95, "DD-PBE0": 0.96, "r²SCAN": 0.54, "PBEsol": 0.4}, "principal_values_in_HSE06_MHz": [-16.0, -15.9, -13.1], "axis_of_b_in_HSE06": "0.42 -0.42 0.81", "quadrupole_coupling_eQVzz/h_MHz": {"HSE06": -4.27, "DD-PBE0": -4.27, "r²SCAN": -4.03, "PBEsol": -4.37}, "η_in_HSE06": 0.05}, {"nucleus": "²⁷Al", "count": 1, "role": "the defect's own", "place_Å": "1.17 -1.17 0.74", "from_the_nearest_atom_with_the_most_spin_Å": 2.01, "neighbours": "6 O at 1.84 to 2.01 Å", "spin_on_each_atom": {"HSE06": -0.007, "DD-PBE0": -0.007, "r²SCAN": -0.007, "PBEsol": -0.005}, "spin_in_its_sphere_in_HSE06": {"s": -0.002, "p": -0.003, "d": -0.002}, "isotropic_a_MHz": {"HSE06": -12.8, "DD-PBE0": -12.8, "r²SCAN": -12.2, "PBEsol": -10.1}, "axial_b_MHz": {"HSE06": 0.95, "DD-PBE0": 0.96, "r²SCAN": 0.53, "PBEsol": 0.38}, "principal_values_in_HSE06_MHz": [-13.9, -13.7, -10.9], "axis_of_b_in_HSE06": "0.71 -0.71 0.00", "quadrupole_coupling_eQVzz/h_MHz": {"HSE06": -4.72, "DD-PBE0": -4.72, "r²SCAN": -3.98, "PBEsol": -3.89}, "η_in_HSE06": 0.86}, {"nucleus": "¹⁷O", "count": 1, "role": "the one with the most spin in HSE06", "place_Å": "-0.25 0.25 0.74", "neighbours": "1 Ge at 1.97 Å and 2 Al at 1.97 to 2.01 Å", "spin_on_each_atom": {"HSE06": 0.816, "DD-PBE0": 0.818, "r²SCAN": 0.575, "PBEsol": 0.409}, "spin_in_its_sphere_in_HSE06": {"s": 0.013, "p": 0.663}, "isotropic_a_MHz": {"HSE06": -53.8, "DD-PBE0": -53.3, "r²SCAN": -70.2, "PBEsol": -17.2}, "core's_part_of_a_in_HSE06_MHz": 106, "axial_b_MHz": {"HSE06": -124, "DD-PBE0": -125, "r²SCAN": -88.5, "PBEsol": -60.9}, "principal_values_in_HSE06_MHz": [-302, 72.0, 69.0], "axis_of_b_in_HSE06": "0.71 0.71 0.00", "quadrupole_coupling_eQVzz/h_MHz": {"HSE06": -12.2, "DD-PBE0": -12.2, "r²SCAN": -6.73, "PBEsol": -2.73}, "η_in_HSE06": 0.29}, {"nucleus": "¹⁷O", "count": 2, "place_Å": "-2.46 -0.24 -0.68", "from_the_nearest_atom_with_the_most_spin_Å": 2.67, "neighbours": "2 Ge at 1.85 to 1.87 Å and 1 Al at 1.91 Å", "spin_on_each_atom": {"HSE06": 0.025, "DD-PBE0": 0.025, "r²SCAN": 0.036, "PBEsol": 0.037}, "spin_in_its_sphere_in_HSE06": {"s": 0.001, "p": 0.023}, "isotropic_a_MHz": {"HSE06": -5.21, "DD-PBE0": -5.18, "r²SCAN": -6.02, "PBEsol": -2.8}, "core's_part_of_a_in_HSE06_MHz": 3.85, "axial_b_MHz": {"HSE06": -4.91, "DD-PBE0": -4.88, "r²SCAN": -6.43, "PBEsol": -6.08}, "principal_values_in_HSE06_MHz": [-15.0, -0.34, -0.26], "axis_of_b_in_HSE06": "0.92 -0.16 0.35", "quadrupole_coupling_eQVzz/h_MHz": {"HSE06": 6.9, "DD-PBE0": 6.89, "r²SCAN": 6.4, "PBEsol": 6.29}, "η_in_HSE06": 0.36}, {"nucleus": "¹⁷O", "count": 2, "place_Å": "0.22 -1.94 -0.68", "from_the_nearest_atom_with_the_most_spin_Å": 2.65, "neighbours": "2 Ge at 1.86 to 1.87 Å and 1 Al at 1.87 Å", "spin_on_each_atom": {"HSE06": 0.023, "DD-PBE0": 0.022, "r²SCAN": 0.038, "PBEsol": 0.039}, "spin_in_its_sphere_in_HSE06": {"s": 0.001, "p": 0.021}, "isotropic_a_MHz": {"HSE06": -3.2, "DD-PBE0": -3.14, "r²SCAN": -5.01, "PBEsol": -2.24}, "core's_part_of_a_in_HSE06_MHz": 3.49, "axial_b_MHz": {"HSE06": -4.48, "DD-PBE0": -4.44, "r²SCAN": -6.77, "PBEsol": -6.58}, "principal_values_in_HSE06_MHz": [-12.2, 1.32, 1.23], "axis_of_b_in_HSE06": "-0.46 0.79 0.40", "quadrupole_coupling_eQVzz/h_MHz": {"HSE06": 6.35, "DD-PBE0": 6.34, "r²SCAN": 5.85, "PBEsol": 5.82}, "η_in_HSE06": 0.72}, {"nucleus": "¹⁷O", "count": 2, "place_Å": "0.22 -1.93 2.17", "from_the_nearest_atom_with_the_most_spin_Å": 2.65, "neighbours": "2 Ge at 1.85 to 1.88 Å and 1 Al at 1.88 Å", "spin_on_each_atom": {"HSE06": 0.022, "DD-PBE0": 0.022, "r²SCAN": 0.037, "PBEsol": 0.038}, "spin_in_its_sphere_in_HSE06": {"s": 0.001, "p": 0.021}, "isotropic_a_MHz": {"HSE06": -3.1, "DD-PBE0": -3.05, "r²SCAN": -4.71, "PBEsol": -2.05}, "core's_part_of_a_in_HSE06_MHz": 3.42, "axial_b_MHz": {"HSE06": -4.4, "DD-PBE0": -4.37, "r²SCAN": -6.53, "PBEsol": -6.38}, "principal_values_in_HSE06_MHz": [-11.9, 1.35, 1.27], "axis_of_b_in_HSE06": "-0.45 0.80 -0.40", "quadrupole_coupling_eQVzz/h_MHz": {"HSE06": 6.34, "DD-PBE0": 6.33, "r²SCAN": 5.89, "PBEsol": 5.86}, "η_in_HSE06": 0.73}, {"nucleus": "¹⁷O", "count": 2, "place_Å": "0.23 2.45 2.17", "from_the_nearest_atom_with_the_most_spin_Å": 2.66, "neighbours": "3 Ge at 1.89 to 1.90 Å", "spin_on_each_atom": {"HSE06": 0.021, "DD-PBE0": 0.02, "r²SCAN": 0.026, "PBEsol": 0.027}, "spin_in_its_sphere_in_HSE06": {"s": 0.001, "p": 0.019}, "isotropic_a_MHz": {"HSE06": -2.62, "DD-PBE0": -2.6, "r²SCAN": -2.96, "PBEsol": -0.99}, "core's_part_of_a_in_HSE06_MHz": 3.2, "axial_b_MHz": {"HSE06": -4.26, "DD-PBE0": -4.24, "r²SCAN": -5.02, "PBEsol": -4.7}, "principal_values_in_HSE06_MHz": [-11.1, 1.79, 1.48], "axis_of_b_in_HSE06": "-0.15 0.91 0.38", "quadrupole_coupling_eQVzz/h_MHz": {"HSE06": 7.74, "DD-PBE0": 7.73, "r²SCAN": 7.33, "PBEsol": 7.23}, "η_in_HSE06": 0.17}, {"nucleus": "⁷³Ge", "count": 1, "place_Å": "-1.18 1.18 2.20", "from_the_nearest_atom_with_the_most_spin_Å": 1.97, "neighbours": "6 O at 1.84 to 1.97 Å", "spin_on_each_atom": {"HSE06": -0.008, "DD-PBE0": -0.008, "r²SCAN": -0.008, "PBEsol": -0.005}, "spin_in_its_sphere_in_HSE06": {"s": -0.003, "p": -0.007, "d": -0.002}, "isotropic_a_MHz": {"HSE06": 8.11, "DD-PBE0": 7.99, "r²SCAN": 8.71, "PBEsol": 7.86}, "axial_b_MHz": {"HSE06": 0.31, "DD-PBE0": 0.31, "r²SCAN": 0.29, "PBEsol": 0.18}, "principal_values_in_HSE06_MHz": [8.73, 7.98, 7.62], "axis_of_b_in_HSE06": "-0.57 0.57 0.59", "quadrupole_coupling_eQVzz/h_MHz": {"HSE06": 22.6, "DD-PBE0": 22.6, "r²SCAN": 18.8, "PBEsol": 17.3}, "η_in_HSE06": 0.07}], "agreement_between_methods": {"about": "Each is against HSE06. The overlap is 1 − Σ|s − s′|/Σ(|s| + |s′|) over all atoms, and is 1 where their spins are the same. The counts and the mean are over the shells above that have a principal value of 5 MHz or more in HSE06, and the mean is of the changes' sizes, in the principal value whose axis lies nearest to that of HSE06's largest. DD-PBE0 has nearly HSE06's share of exact exchange in this host, so their agreement is little test.", "DD-PBE0": {"overlap_of_the_atoms'_spins": 1.0, "shells_with_the_same_sign_of_a": "8 of 8", "same_strongest_shell": true, "mean_change_in_the_largest_principal_value_percent": 1}, "r²SCAN": {"overlap_of_the_atoms'_spins": 0.76, "shells_with_the_same_sign_of_a": "8 of 8", "same_strongest_shell": true, "mean_change_in_the_largest_principal_value_percent": 23}, "PBEsol": {"overlap_of_the_atoms'_spins": 0.61, "shells_with_the_same_sign_of_a": "8 of 8", "same_strongest_shell": true, "mean_change_in_the_largest_principal_value_percent": 21}}, "host_crystal": {"space_group": "P4_2/mnm", "primitive_cell_Å": ["0.0000 0.0000 2.8701", "4.4116 0.0000 0.0000", "0.0000 4.4116 0.0000"], "supercell_matrix": [[3, 0, 2], [-3, 2, 0], [-3, 0, 2]], "nearest_image_Å": 12.3}, "run_times": ["a rough start in PBEsol or PBEsol+U, an HSE06 relaxation, and the couplings in HSE06 and then in the three other methods, in VASP (144 atoms): 3,306 s on 16 vCPUs (Intel Xeon)."]}